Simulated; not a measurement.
{"formula": "Ba2SrIn2As4", "space_group": "C2/m", "property": "Seebeck coefficient against doping and temperature", "of": {"carriers": "holes"}, "method": {"name": "Boltzmann equation at a constant relaxation time, on HSE06's bands with spin–orbit coupling, as our own script fitted them to its levels and r²SCAN's", "program": "The DFT code and BoltzTraP2 26.3.1", "known_error": "In our tests on 16 doped crystals with gaps under 1 eV in r²SCAN, it missed 66 measured coefficients by 20 μV/K in the median, and nine in ten by under 70."}, "notes": ["BoltzTraP2 interpolated the bands from 407 k-points that symmetry leaves distinct, and misses further points near the edges by about 1 meV.", "Each mass is that of one parabolic band with as many holes and the same conductivity or Seebeck coefficient. Those are of the holes alone, and count the undoped crystal's own among them.", "The values without an axis are for grains of all orientations side by side. In so low a symmetry the axes are the conductivity's principal ones, which are found anew at each doping and temperature.", "While one sign of carrier conducts, the coefficient depends on how the relaxation time changes with energy, and not on its length. The second set of values has scattering in proportion to the density of states, which in doped crystals missed measurements by more, nearly always falling short, and sometimes had the wrong sign.", "Doping only moves the Fermi level in the static crystal's bands, which is crude at 10²¹ per cm³. Phonon drag and polarons are left out, and whether the crystal can be so doped or so heated isn't calculated."], "caution": "Some of these results are doubtful; see the notes after them.", "values": {"net_doping_per_cm3": [1e+18, 1e+19, 1e+20, 1e+21], "seebeck_coefficient_microvolt_per_K": {"300 K": [502, 305, 122, 44], "600 K": [580, 390, 201, 72], "900 K": [51, 422, 256, 96]}, "seebeck_coefficient_with_scattering_by_density_of_states_microvolt_per_K": {"300 K": [470, 274, 93, 13], "600 K": [524, 340, 147, 18], "900 K": [-116, 342, 189, 35]}, "seebeck_coefficient_by_axis_microvolt_per_K": {"best conducting": {"300 K": [502, 305, 122, 39], "600 K": [586, 390, 200, 64], "900 K": [-409, 440, 251, 86]}, "second": {"300 K": [497, 299, 112, 76], "600 K": [558, 364, 169, 116], "900 K": [478, 369, 314, 140]}, "third": {"300 K": [513, 316, 136, 2], "600 K": [577, 430, 246, 16], "900 K": [225, 392, 210, 47]}}, "conductivity_over_relaxation_time_1e18_per_ohm_m_s": {"300 K": [0.045, 0.45, 4.4, 34], "600 K": [0.042, 0.42, 4.1, 31], "900 K": [0.11, 0.39, 3.7, 28]}, "conductivity_over_relaxation_time_by_axis_1e18_per_ohm_m_s": {"best conducting": {"300 K": [0.097, 0.97, 9.5, 72], "600 K": [0.091, 0.91, 8.8, 65], "900 K": [0.15, 0.81, 7.8, 58]}, "second": {"300 K": [0.025, 0.25, 2.3, 21], "600 K": [0.021, 0.21, 1.9, 21], "900 K": [0.15, 0.19, 1.7, 21]}, "third": {"300 K": [0.013, 0.13, 1.4, 8.1], "600 K": [0.015, 0.15, 1.5, 7.4], "900 K": [0.037, 0.16, 1.4, 6.7]}}, "undoped_seebeck_coefficient_microvolt_per_K": {"600 K": -262, "900 K": -190}, "undoped_seebeck_coefficient_with_scattering_by_density_of_states_microvolt_per_K": {"600 K": -427, "900 K": -289}, "undoped_seebeck_coefficient_by_axis_microvolt_per_K": {"best conducting": {"600 K": -704, "900 K": -503}, "second": {"600 K": 415, "900 K": 366}, "third": {"600 K": 50, "900 K": 30}}, "undoped_conductivity_over_relaxation_time_1e18_per_ohm_m_s": {"600 K": 0.006, "900 K": 0.12}, "undoped_conductivity_over_relaxation_time_by_axis_1e18_per_ohm_m_s": {"best conducting": {"600 K": 0.01, "900 K": 0.21}, "second": {"600 K": 0.0058, "900 K": 0.11}, "third": {"600 K": 0.002, "900 K": 0.033}}, "undoped_carriers_of_each_sign_per_cm3": {"600 K": 4.7e+16, "900 K": 1e+18}, "fermi_level_below_the_valence_band_top_eV": {"300 K": [-0.09, -0.03, 0.06, 0.28], "600 K": [-0.23, -0.11, 0.03, 0.27], "900 K": [-0.36, -0.22, -0.03, 0.25]}, "conductivity_mass_in_electron_masses": {"300 K": [0.63, 0.63, 0.64, 0.83], "600 K": [0.67, 0.67, 0.69, 0.9], "900 K": [0.75, 0.75, 0.77, 0.99]}, "seebeck_mass_in_electron_masses": {"300 K": [1.1, 1.1, 0.99, 1.5], "600 K": [1.0, 1.0, 1.0, 1.2], "900 K": [1.1, 1.1, 1.1, 1.1]}, "highest_power_factor_over_relaxation_time_1e10_W_per_m_K2_s": {"300 K": 7.1, "600 K": 19, "900 K": 32}, "doping_at_that_power_factor_per_cm3": {"300 K": 8e+20, "600 K": 5e+20, "900 K": 4e+20}, "seebeck_coefficient_at_that_power_factor_microvolt_per_K": {"300 K": 51, "600 K": 106, "900 K": 149}, "with_a_coefficient_of_at_least_100_microvolt_per_K": {"highest_power_factor_over_relaxation_time_1e10_W_per_m_K2_s": {"300 K": 6.7}, "doping_at_that_power_factor_per_cm3": {"300 K": 6e+19}, "seebeck_coefficient_at_that_power_factor_microvolt_per_K": {"300 K": 155}}, "gap_of_these_bands_eV": 0.73}, "structure": {"cell": {"a": 16.618, "b": 4.342, "c": 7.875, "beta": 109.09}, "sites": [["Ba", "4i", 0.1242, 0, 0.5487], ["Sr", "2a", 0, 0, 0], ["In", "4i", 0.332, 0, 0.0136], ["As", "4i", 0.214, 0, 0.2047], ["As", "4i", 0.4771, 0, 0.2695]], "relaxed_in": "r²SCAN+rVV10", "starting_structure": "a calculated one from the Alexandria database"}, "ground_state": {"method": "r²SCAN+rVV10", "program": "dft", "energy_above_hull_meV_per_atom": 14, "magnetic_order": "none"}, "notes_on_the_results": {"notes": ["The bands are r²SCAN's, corrected by a fit to HSE06's own levels at 37 k-points. Near the edges the fit misses a point that is left out of it by about 2 meV, on average.", "The bands have a gap of 0.73 eV, against a gap of 0.46 eV in r²SCAN with spin–orbit coupling. HSE06 was made self-consistent on a thin k-mesh, which can widen a narrow gap by about 0.05 eV.", "Within 0.3 eV of their top, the valence bands have maxima at the zone-boundary point k = (1, 0, 0) (one valley) and at the zone-boundary point k = (1, 0, −0.5) (one valley, 0.21 eV lower). Here k is in the reciprocal axes of the conventional cell. Valleys with a barrier of under 15 meV between them count as one.", "The undoped crystal's own electrons and holes change the coefficient by 10 μV/K or more up to 10¹⁹ per cm³ at 900 K, and the second set's often at heavier doping and lower temperature too. Those values hang on the gap, and on giving electrons and holes the same relaxation time.", "The undoped values hang on the gap, and the coefficient above all on the assumption that electrons and holes have the same relaxation time. At 600 K they hold only for a perfect crystal, since a real one's defects can outnumber so few carriers. At 300 K the gap is too wide for the sums to give them.", "The highest power factor is sought among the dopings of 10¹⁷ to 10²¹ per cm³ that give the coefficient the carriers' own sign, and leave the Fermi level within 0.5 eV of the gap. At 300 K its coefficient is under 100 μV/K in size, so the carriers' own conduction of heat would leave a poor thermoelectric.", "The remaining notes are on the crystal's structure and ground state.", "In r²SCAN+rVV10, a gap as narrow as this crystal's is often half the real one, or less."]}, "run_times": {"this_property": ["r²SCAN single point, 2 runs (9 atoms): 8 s (36 k-points) and 23 s (160 k-points) on 4 vCPUs (AMD EPYC).", "r²SCAN single point with band energies (9 atoms, 96 k-points, bands at 141 k-points): 12 s on 16 vCPUs (AMD EPYC).", "r²SCAN single point with band energies, 2 runs (9 atoms, 96 k-points): 15 s (bands at 15 k-points) and 21 s (bands at 30 k-points) on 4 vCPUs (AMD EPYC).", "r²SCAN+SOC single point with band energies, 8 runs (9 atoms, 80 k-points): from 7 s (bands at 7 k-points) to 1.9 min (bands at 84 k-points) on 16 vCPUs, summing to 4.5 min.", "Gaussian-process model of a hybrid's correction to the bands, 3 runs: 2 s each on 4 vCPUs (AMD EPYC), summing to 6 s.", "HSE06+SOC single point with band energies, 2 runs (9 atoms, 16 k-points, light settings): 86 s (bands at 12 k-points) and 2.3 min (bands at 18 k-points) on 16 vCPUs.", "BoltzTraP2, band interpolation and Boltzmann transport (9 atoms, 8 bands, 407 irreducible k-points): 6 s on 4 vCPUs (AMD EPYC).", "BoltzTraP2, band interpolation and search for valleys (9 atoms, 8 bands, 407 irreducible k-points): 4 s on 4 vCPUs (AMD EPYC).", "Together these used 2.4 vCPU-hours."]}}